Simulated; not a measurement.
{"formula": "Cs", "space_group": "Fm-3m", "property": "sound speeds, the Debye temperature, and rough estimates of the thermal conductivity", "method": {"name": "Christoffel's equation for sound, starting from the crystal as relaxed in BEEF-vdW", "program": "VASP 6.6.1", "in_general": "The elastic constants, from strained cells in the ground state's own method, give the speeds and the Debye temperature. Cahill's model gives the conductivity of a glass, and Slack's formula a rough one for the crystal, with no scattering calculated and the anharmonicity guessed from Poisson's ratio. In our test on 51 measured crystals, with r²SCAN's elastic constants, Slack's was typically off by a factor of 2.6, either way. The ground state's own program gives the stresses. Our own scripts fit the elastic constants to them, and apply the published formulas."}, "caution": "Some of these results are doubtful; see the notes after them.", "structure": {"cell": {"a": 7.895}, "sites": [["Cs", "4a", 0, 0, 0]], "relaxed_in": "BEEF-vdW", "starting_structure": "a calculated one from the Materials Project"}, "values": {"longitudinal_sound_speed_of_a_polycrystal_in_km/s": null, "shear_sound_speed_of_a_polycrystal_in_km/s": null, "Debye_mean_of_the_sound_speeds_in_km/s": null, "highest_sound_speed_in_any_direction_in_km/s": null, "lowest_sound_speed_in_any_direction_in_km/s": null, "acoustic_impedance_of_a_polycrystal_in_MRayl": null, "Debye_temperature_from_the_elastic_constants_in_K": null, "least_lattice_thermal_conductivity_at_300_K_by_Cahill's_model_in_W/(m_K)": null, "lattice_thermal_conductivity_at_300_K_by_Slack's_formula_in_W/(m_K)": null}, "notes_on_the_results": {"notes": ["Sound, from the elastic constants by VASP's BEEF-vdW: there are no speeds to give.", "Elastic constants in GPa (atoms relaxed under strains of about 2%): C₁₁ = 2.2, C₁₂ = 1.8, C₄₄ = 1.2.", "Hill's mean would give a bulk modulus of 2.0 GPa and a shear modulus of 0.6 GPa. Those may be far off, and don't count as results, since a strain in the proportions ε₁ = ε₂ = −0.5, ε₃ = 1 costs too little to tell whether the crystal is mechanically stable."]}, "run_times": {"this_calculation": ["The learned potential PET-OMat, finite-difference Hessian to precondition DFT's relaxation, 2 runs (1 atom): 1 s each on 4 vCPUs (AMD EPYC).", "VASP, BEEF-vdW relaxation in a fixed cell for the elastic constants, 2 runs (1 atom, 15×15×15 k-mesh, 1 step): 2.0 to 2.1 min each on 16 vCPUs (Intel Xeon).", "Together these used 66 vCPU-minutes."]}}